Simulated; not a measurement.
{"material": "amorphous Si₈₀B₂₀ oxynitride with 69% N", "family": "silicate glasses and oxynitrides", "design": {"base": "Si", "second": "B", "second_percent": 20, "third": null, "third_percent": 0, "fourth": null, "fourth_percent": 0, "nitrogen": 69}, "nominal_atomic_percent": {"B": 8.29, "N": 40.4, "O": 18.15, "Si": 33.16}, "method": "One cell of this glass, which learned potentials quenched from the melt and DFT then relaxed. One cell's values scatter about the glass's. Springs kept the hot anions from pairing. So fast a quench leaves more disorder than a real glass has, and the composition may really crystallise or unmix. VASP then calculated the cells in r²SCAN+rVV10 at one k-point, without spin. A cell counts as relaxed if no force is over 0.15 eV/Å. A learned potential proposes how the ions follow a strain or a field, and directions in which it slides are pinned. That can leave one cell's modulus a fifth too high. The moduli are Voigt's averages, an upper bound. Neighbours are counted within 1.32 times the cation's usual distance to its three nearest anions, and their means are over the cations. The mean bond length averages each kind of bond's median. The formation energy is from the elements' crystals and molecules, whose runs had their own cutoff and k-meshes, with no correction. The electrons' responses are plain r²SCAN's. The spectrum is of independent electrons on a finer mesh, with the empty bands raised by HSE06's shift. Tauc's line is fitted where α is 30,000 to 200,000 per cm, and no gap is given where it ends well below the cells' lowest transitions. The index is at 633 nm, from ε∞ in a finite field, with that spectrum's dispersion.", "check_against_measurements": {"summary": "Against measurements on dense films and bulk glasses of oxides and oxynitrides, this method's mean error, and its root-mean-square error in a change, were: density 1% low and 5% (45 cases); Young's modulus 18% low and 21% (29 cases); index 1% high and 3% (34 cases); dielectric constant κ 3% low and 37% (76 cases); Tauc gap 13% low and 23% (31 cases, and 1 with no value). Over amorphous materials of all sorts, they were 1% high and 2% for 50 bond lengths, and 1% high and 13% for 53 coordination numbers. No formation energy or thermal conductivity was compared.", "properties": {"density": {"bar": "met", "least_change_taken_as_resolved": "12%"}, "Young's modulus": {"bar": "missed, with an error in a change of 21% (23% among films), against a bar of 11% and 64% for predicting no change", "least_change_taken_as_resolved": "26%"}, "refractive index": {"bar": "missed, with an error in a change of 4.1% among films, against a bar of 3.5% and 19% for predicting no change", "least_change_taken_as_resolved": "7%"}, "dielectric constant κ": {"bar": "missed, with an error in a change of 37% (45% among films), against a bar of 15% and 90% for predicting no change", "least_change_taken_as_resolved": "57%"}, "Tauc gap": {"bar": "missed, with an error in a change of 23%, against a bar of 9% and 39% for predicting no change", "least_change_taken_as_resolved": "26%"}, "mean bond length": {"bar": "missed, with an error in a change of 2.7% among films, against a bar of 2% and 22% for predicting no change", "least_change_taken_as_resolved": "4%"}, "mean coordination number": {"bar": "missed, with an error in a change of 13% (15% among films), against a bar of 10% and 69% for predicting no change", "least_change_taken_as_resolved": "17%"}}}, "caution": "Some of these results are doubtful; see the notes after them.", "atoms_in_the_cell": {"B": 9, "N": 41, "O": 18, "Si": 33}, "density_g_per_cm3": 2.695, "youngs_modulus_gpa": 184.494, "mean_coordination": 3.786, "mean_bond_length_angstrom": 1.67, "formation_energy_ev_per_atom": -1.498, "static_dielectric_constant": 6.463, "refractive_index": 1.851, "tauc_gap_ev": 4.636, "bulk_modulus_gpa": 118.678, "shear_modulus_gpa": 74.338, "electronic_dielectric_constant": 3.344, "hse06_gap_between_levels_at_gamma_ev": 4.118, "failures": [], "structure_from_the_learned_potential": {"cubic_cell_side_angstrom": 10.521, "positions_angstrom": {"B": [[9.927, 2.319, 3.154], [5.101, 9.257, 4.385], [8.983, 5.082, 9.675], [1.249, 4.439, 9.772], [8.871, 2.461, 1.164], [8.678, 1.402, 4.949], [5.236, 0.864, 2.82], [6.467, 4.885, 3.578], [4.46, 2.622, 7.626]], "N": [[1.783, 7.154, 8.638], [0.283, 7.402, 0.359], [9.741, 1.379, 0.725], [4.346, 8.478, 3.41], [6.414, 1.581, 2.467], [6.379, 7.301, 1.667], [5.048, 3.755, 8.286], [7.714, 2.739, 0.418], [1.189, 0.901, 5.826], [8.206, 9.036, 6.87], [1.63, 7.849, 3.007], [7.991, 6.673, 5.511], [6.918, 8.164, 9.451], [7.764, 9.9, 1.3], [6.178, 6.257, 7.286], [5.208, 0.207, 4.134], [7.854, 4.502, 8.938], [4.098, 7.7, 8.203], [9.092, 1.147, 3.571], [1.736, 5.68, 4.366], [8.952, 6.478, 2.667], [0.736, 2.687, 3.674], [3.012, 2.137, 7.806], [9.732, 4.844, 4.885], [2.1, 8.308, 5.952], [10.516, 5.154, 9.373], [5.214, 1.85, 6.644], [7.276, 3.62, 6.636], [5.902, 8.622, 5.429], [7.59, 0.859, 5.741], [2.659, 4.842, 9.586], [2.613, 9.256, 1.165], [4.861, 6.001, 9.799], [4.855, 3.227, 0.524], [8.719, 5.665, 0.423], [3.162, 2.189, 4.874], [2.194, 9.859, 7.913], [6.536, 4.662, 2.141], [10.2, 7.539, 5.135], [5.76, 6.066, 4.137], [9.512, 7.432, 8.166]], "O": [[4.139, 0.686, 1.99], [7.676, 9.618, 3.918], [10.43, 9.654, 1.524], [5.196, 9.367, 0.528], [7.203, 1.687, 8.432], [1.159, 0.893, 9.524], [3.676, 10.289, 5.923], [3.737, 0.567, 9.83], [2.11, 10.441, 3.558], [7.289, 4.053, 4.246], [9.142, 9.741, 9.551], [1.079, 3.268, 10.474], [0.949, 5.423, 1.867], [9.609, 2.478, 8.896], [3.673, 6.164, 2.246], [9.252, 2.509, 5.51], [1.314, 3.692, 6.183], [9.301, 3.173, 2.262]], "Si": [[6.266, 3.071, 1.34], [2.103, 10.038, 6.231], [1.049, 8.577, 1.289], [1.304, 7.354, 4.81], [3.265, 6.4, 9.161], [6.639, 8.688, 0.633], [10.07, 6.179, 1.365], [9.182, 6.382, 4.334], [8.047, 2.802, 9.262], [4.385, 4.27, 9.88], [7.7, 0.329, 2.811], [6.541, 4.63, 7.788], [5.631, 7.13, 8.699], [2.132, 6.116, 2.755], [9.254, 10.266, 0.57], [6.313, 6.893, 5.626], [2.566, 0.748, 8.753], [0.783, 4.211, 4.72], [3.906, 10.284, 0.665], [0.241, 6.846, 9.188], [7.526, 5.971, 1.655], [0.175, 2.03, 10.012], [5.045, 6.967, 2.794], [1.753, 1.385, 4.218], [4.4, 1.1, 5.356], [8.404, 3.9, 5.409], [8.349, 8.688, 8.582], [2.856, 9.141, 2.882], [2.614, 8.246, 7.662], [6.887, 1.961, 6.848], [2.148, 2.324, 6.355], [7.303, 9.686, 5.542], [9.113, 7.621, 6.483]]}}, "structure_relaxed_by_dft": {"cubic_cell_side_angstrom": 10.514, "positions_angstrom": {"B": [[9.917, 2.33, 3.148], [5.081, 9.246, 4.379], [8.978, 5.076, 9.66], [1.254, 4.435, 9.781], [8.859, 2.465, 1.166], [8.684, 1.394, 4.949], [5.223, 0.853, 2.82], [6.454, 4.877, 3.573], [4.457, 2.615, 7.635]], "N": [[1.791, 7.125, 8.603], [0.289, 7.397, 0.341], [9.737, 1.377, 0.749], [4.334, 8.474, 3.396], [6.396, 1.573, 2.466], [6.376, 7.3, 1.667], [5.041, 3.747, 8.296], [7.701, 2.721, 0.419], [1.185, 0.912, 5.814], [8.194, 9.027, 6.866], [1.626, 7.855, 2.989], [7.981, 6.681, 5.501], [6.926, 8.161, 9.45], [7.758, 9.897, 1.3], [6.164, 6.252, 7.282], [5.198, 0.2, 4.135], [7.855, 4.482, 8.926], [4.103, 7.722, 8.228], [9.093, 1.155, 3.568], [1.731, 5.687, 4.352], [8.949, 6.469, 2.657], [0.733, 2.699, 3.671], [3.002, 2.135, 7.803], [9.722, 4.843, 4.883], [2.106, 8.309, 5.945], [0.003, 5.141, 9.36], [5.21, 1.84, 6.657], [7.26, 3.619, 6.624], [5.886, 8.616, 5.424], [7.581, 0.857, 5.73], [2.663, 4.843, 9.608], [2.606, 9.249, 1.131], [4.864, 5.994, 9.795], [4.831, 3.207, 0.543], [8.707, 5.674, 0.407], [3.164, 2.191, 4.871], [2.17, 9.852, 7.91], [6.529, 4.655, 2.133], [10.2, 7.538, 5.13], [5.749, 6.062, 4.129], [9.507, 7.425, 8.158]], "O": [[4.118, 0.643, 1.999], [7.69, 9.6, 3.923], [10.419, 9.641, 1.531], [5.191, 9.349, 0.531], [7.216, 1.671, 8.421], [1.182, 0.888, 9.56], [3.663, 10.29, 5.928], [3.768, 0.559, 9.797], [2.082, 10.443, 3.534], [7.284, 4.052, 4.239], [9.154, 9.733, 9.545], [1.079, 3.272, 10.498], [0.949, 5.424, 1.848], [9.624, 2.475, 8.915], [3.671, 6.153, 2.236], [9.25, 2.506, 5.515], [1.321, 3.711, 6.181], [9.286, 3.186, 2.256]], "Si": [[6.254, 3.055, 1.345], [2.086, 10.041, 6.228], [1.047, 8.571, 1.278], [1.308, 7.361, 4.8], [3.272, 6.391, 9.153], [6.64, 8.687, 0.636], [10.061, 6.18, 1.351], [9.177, 6.379, 4.329], [8.05, 2.783, 9.262], [4.377, 4.265, 9.893], [7.7, 0.326, 2.82], [6.533, 4.621, 7.791], [5.633, 7.13, 8.703], [2.129, 6.116, 2.742], [9.249, 10.263, 0.572], [6.3, 6.888, 5.621], [2.566, 0.746, 8.749], [0.781, 4.214, 4.712], [3.906, 10.27, 0.644], [0.251, 6.829, 9.17], [7.518, 5.968, 1.65], [0.191, 2.024, 10.04], [5.038, 6.967, 2.788], [1.75, 1.395, 4.205], [4.402, 1.1, 5.358], [8.394, 3.895, 5.405], [8.352, 8.687, 8.575], [2.858, 9.162, 2.852], [2.62, 8.248, 7.659], [6.884, 1.957, 6.842], [2.141, 2.333, 6.353], [7.288, 9.675, 5.536], [9.107, 7.616, 6.473]]}}, "notes_on_the_results": {"known_limit": "Over the 6 cells of amorphous Si₈₀B₂₀ oxynitride with 69% N, 3 of the 49 B atoms have only two neighbours. The learned potential's fast quench often leaves such atoms, so boron's coordination here, and the properties that depend on it, needn't be a real glass's."}, "run_times": ["melt and quench on the learned potential PET-MAD-S 1.6 (with VASP's single points, to correct its pressure), 6 runs (99 to 101 atoms): 4,828 to 7,001 s each on 4 vCPUs (AMD EPYC).", "r²SCAN+rVV10 relaxation in VASP, 6 runs (99 to 101 atoms): 240 to 465 s each on 16 vCPUs (AMD EPYC).", "r²SCAN response to a field in VASP, 4 runs (99 to 101 atoms): 711 to 1,186 s each on 16 vCPUs (AMD EPYC).", "r²SCAN+rVV10 force constants in VASP, 4 runs (99 to 101 atoms): 324 to 720 s each on 16 vCPUs (AMD EPYC, Intel Xeon).", "r²SCAN+rVV10 elastic constants in VASP, 6 runs (99 to 101 atoms): 525 to 801 s each on 16 vCPUs (AMD EPYC, Intel Xeon).", "HSE06 levels in VASP, 4 runs (99 to 101 atoms): 52 to 141 s each on 16 vCPUs (AMD EPYC).", "r²SCAN optical spectrum in VASP, 4 runs (99 to 101 atoms): 275 to 393 s each on 16 vCPUs (AMD EPYC, Intel Xeon)."]}